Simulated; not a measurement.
{"formula": "UPt2Si2", "space_group": "P4/nmm", "property": "a calculation that gave no result", "of": {"calculation": "a metal's optical spectrum", "settings": {"wavelength": 633, "thickness": 10, "windows": true}}, "method": {"name": "a metal's optical spectrum, for the crystal as relaxed in r²SCAN", "program": "dft"}, "notes": ["The remaining notes are on the crystal's structure and ground state.", "A partly filled 5f shell has several states in r²SCAN, and a calculation can end in one that is up to 0.1 eV per atom above the lowest, with another gap and another ranking of the magnetic orders. In our tests, r²SCAN's volumes for metals with moments on uranium ran from 4% too small to 7% too large.", "DFT can miss strong correlation in the 5f bands of uranium, so the real states at the Fermi level may be quite different.", "r²SCAN can give a metal moments that are too large, or that the real one lacks, and can choose the wrong order."], "caution": "The crystal's structure or ground state is in some doubt; see the notes after the results.", "structure": {"origin_choice": 2, "cell": {"a": 4.268, "c": 9.619}, "sites": [["U", "2c", 0.25, 0.25, 0.2535], ["Pt", "2a", 0.75, 0.25, 0], ["Pt", "2c", 0.25, 0.25, 0.62], ["Si", "2b", 0.75, 0.25, 0.5], ["Si", "2c", 0.25, 0.25, 0.8686]], "relaxed_in": "r²SCAN", "starting_structure": "a measured one from the Crystallography Open Database"}, "ground_state": {"method": "r²SCAN", "program": "dft", "energy_above_hull_meV_per_atom": 0, "magnetic_order": "antiferromagnetic"}, "notes_on_the_results": {"notes": ["It was stopped before it finished.", "The remaining notes are on the crystal's structure and ground state.", "The ground state's moments on uranium are the spins alone, without the orbital moments that spin–orbit coupling brings. The real moments on uranium, and their order, may be quite different, and in many such metals they vanish.", "In its magnetic order, a distortion strains the crystal by up to 0.3%, which is averaged out in the structure that is given."]}, "run_times": {"this_calculation": ["r²SCAN single point with independent-particle optics, unfinished (20 atoms, 240 k-points, 191 empty bands, spin-polarised): 5.0 h on 16 vCPUs (AMD EPYC)."]}}